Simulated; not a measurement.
{"formula": "La2MnPt3Ga4", "space_group": "P-4m2", "property": "electric field gradients and quadrupole couplings", "method": {"name": "r²SCAN", "program": "our DFT code", "known_error": "In our tests on 74 crystals, none a known magnet or with a U, 83 quadrupole couplings lay typically 10% from the measured ones, but small ones can be far off, and in four salts with nearly degenerate d orbitals Fe's Mössbauer splittings were mostly 1.6 to 3 times too large."}, "notes": ["The gradients are for atoms at rest. Vzz is the tensor's principal value of largest size. A coupling is the size of eQVzz/h, for the isotope's tabulated quadrupole moment Q (Stone, IAEA, INDC(NDS)-0833, 2021). A site's number counts its element's sites in the structure's order. The gradients are calculated with harder PAW data than usual, which can change the gradients at elements other than Pt by about a tenth.", "Spin–orbit coupling is left out, which can move the gradients at and beside Pt. In our tests it moved some heavy elements' by next to nothing, and Bi's in Bi₂Se₃ by over half.", "The remaining notes are on the crystal's structure and ground state.", "r²SCAN can give a metal moments that are too large, or that the real one lacks, and can choose the wrong order."], "caution": "Some of these results are doubtful; see the notes after them.", "values": {"sites": {"La": {"Vzz_1e21_V_per_m2": 7.78, "asymmetry": 0.32, "isotope": "139La", "quadrupole_coupling_size_MHz": 38.7, "highest_NQR_line_MHz": 8.22}, "Mn": {"Vzz_1e21_V_per_m2": 0.37, "asymmetry": 0.32, "isotope": "55Mn", "quadrupole_coupling_size_MHz": 2.92, "highest_NQR_line_MHz": 0.86}, "Ga1": {"Vzz_1e21_V_per_m2": -2.54, "asymmetry": 0.26, "isotope": "69Ga", "quadrupole_coupling_size_MHz": 10.5, "highest_NQR_line_MHz": 5.3}, "Ga2": {"Vzz_1e21_V_per_m2": -2.71, "asymmetry": 0.12, "isotope": "69Ga", "quadrupole_coupling_size_MHz": 11.2, "highest_NQR_line_MHz": 5.61}, "Ga3": {"Vzz_1e21_V_per_m2": 1.75, "asymmetry": 0.7, "isotope": "69Ga", "quadrupole_coupling_size_MHz": 7.23, "highest_NQR_line_MHz": 3.9}}}, "structure": {"cell": {"a": 4.274, "c": 10.754}, "sites": [["La", "2g", 0, 0.5, 0.2557], ["Mn", "1a", 0, 0, 0], ["Pt", "1b", 0.5, 0.5, 0], ["Pt", "2g", 0, 0.5, 0.6297], ["Ga", "1c", 0.5, 0.5, 0.5], ["Ga", "1d", 0, 0, 0.5], ["Ga", "2g", 0, 0.5, 0.8645]], "relaxed_in": "r²SCAN", "starting_structure": "a calculated one from the Alexandria database"}, "ground_state": {"method": "r²SCAN", "program": "our DFT code", "energy_above_hull_meV_per_atom": 23, "magnetic_order": "antiferromagnetic"}, "notes_on_the_results": {"notes": ["At Pt1, a coarser mesh of k-points changes the gradient by 12%.", "At Pt2, a coarser mesh of k-points changes the gradient by 7%.", "By Löwdin's projections, Pt1's d orbitals hold 8.99 electrons, and dxy + dx²−y² − (dxz + dyz)/2 − dz² is 0.00, with z along the axis of Vzz; Pt2's d orbitals hold 8.98 electrons, and dxy + dx²−y² − (dxz + dyz)/2 − dz² is +0.01, with z along the axis of Vzz. These counts move charge from anions to cations, so they compare only between sites with like neighbours, and to about 0.03 electron. A positive imbalance makes Vzz more positive, but uneven p orbitals, which aren't counted, often outweigh it.", "The gradient at Pt1 and Pt2 is what is left of large parts that cancel. In our repeats of gradients over 0.3 × 10²¹ V/m² that passed our other checks, our DFT code's and VASP's sizes differed by over a quarter at 3 of 36 sites of Pd and 12 of 55 of Pt.", "At La, Mn, Ga1, Ga2 and Ga3, a coarser mesh of k-points may change the gradient by up to a quarter, or by 0.04 × 10²¹ V/m² where it is small.", "The gradients are those of the magnetic state, whose order, uneven filling of the orbitals or slight distortion can give a site a gradient or an asymmetry that the structure's symmetry forbids. Where it makes a site's atoms differ, the largest is given. Vzz runs from −3.89 to +5.54 at Pt2, from +7.31 to +7.78 at La and from −1.60 to +1.75 at Ga3. An NQR line leaves out the hyperfine field of that order, which would split it."]}, "run_times": {"this_property": ["Our DFT code, r²SCAN single point with electric field gradients, 2 runs (20 atoms, spin-polarised, 800 eV cutoff): 3.9 min (240 k-points) and 16 min (520 k-points) on 16 vCPUs (AMD EPYC).", "Our DFT code, r²SCAN single point (20 atoms, 256 k-points, spin-polarised): 1.8 min on 16 vCPUs (AMD EPYC).", "Together these used 5.9 vCPU-hours."]}}